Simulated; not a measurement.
{"formula": "NiCo2Se4", "space_group": "C2/m", "property": "vacancy", "of": {"defect": "Ni vacancy", "charge": 0}, "method": {"name": "r²SCAN supercell, relaxed in a fixed cell", "program": "dft", "known_error": "In 25 pure metals the vacancy's energy was 0.3 eV from the measured one on average and up to 1.1 eV off; no alloy or metallic compound was checked, and of magnetic compounds only two oxides, whose O vacancies were 0.3 and 0.9 eV too high."}, "notes": ["It is in an antiferromagnetic supercell of 56 atoms that repeats every 9.4 Å.", "In the compound the chemical potential of Ni is at most its element's, and wherever it is lower, the vacancy costs less by as much.", "The remaining notes are on the crystal's structure and ground state.", "A real form can lie above another if it is made at high pressure or temperature. DFT can also misrank two forms, as r²SCAN puts rutile above anatase, and hcp Co above bcc.", "Without a U, r²SCAN can turn an insulating sulfide or selenide with moments into a metal, as r²SCAN did GaV₄S₈ in our tests, though most such metals had no gap in HSE06 either.", "r²SCAN can give a metal moments that are too large, or that the real one lacks, and can choose the wrong order."], "values": {"formation_energy_with_its_atom_put_in_its_element_eV": 0.19, "the_same_with_no_atom_moved_eV": 0.33, "element_as": "ferromagnetic fcc Ni (space group Fm-3m)", "change_of_net_moment_muB": 1.3}, "structure": {"cell": {"a": 12.304, "b": 3.555, "c": 6.125, "beta": 119.36}, "sites": [["Ni", "2a", 0, 0, 0], ["Co", "4i", 0.2584, 0, 0.2725], ["Se", "4i", 0.1307, 0, 0.4616], ["Se", "4i", 0.364, 0, 0.0274]], "relaxed_in": "r²SCAN", "starting_structure": "a calculated one from the Materials Project"}, "ground_state": {"method": "r²SCAN", "program": "dft", "energy_above_hull_meV_per_atom": 53, "magnetic_order": "antiferromagnetic"}, "notes_on_the_results": {"notes": ["Relaxing moves the nearest atoms: 6 Se by 0.01 Å outwards; 2 Co by 0.09 Å inwards.", "A learned potential (PET-OMat) gave DFT its first guess, and found no other low minimum by pushing the atoms around this vacancy.", "The remaining notes are on the crystal's structure and ground state.", "The crystal lies 53 meV per atom above another structure of this formula, one built by analogy with a form of NiCo₂S₄, in space group Fd-3m."]}, "run_times": {"this_property": ["The learned potential PET-OMat, relaxations of a supercell with a vacancy (55 atoms, 1 defect position): 22 s on 16 vCPUs (Intel Xeon).", "r²SCAN relaxation in a fixed cell, 2 runs (24 k-points, spin-polarised, 4 steps): 1.7 min (56 atoms) and 1.9 min (55 atoms) on 16 vCPUs (Intel Xeon).", "r²SCAN single point, 4 runs (spin-polarised): from 17 s (14 atoms, 96 k-points) to 4.9 min (55 atoms, 144 k-points) on 16 vCPUs (Intel Xeon), summing to 7.2 min.", "Together these used 3.0 vCPU-hours.", "Its runs, timed or not, include those on the perfect crystal, but not any shared ones behind its element's energy."]}}